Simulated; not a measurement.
{"formula": "CuSbTe2", "space_group": "Pnma", "property": "Bader charges", "method": {"name": "r²SCAN+rVV10, with Bader's analysis of the density", "program": "our DFT code", "known_error": "In our tests on over 100 crystals, our DFT code's and VASP's mean charges of an element differed by 0.01 e in the median, and by about 0.3 e at most, in perchlorates, where our DFT code's match a calculation with all the electrons."}, "notes": ["Sites are numbered by element in the order of the structure's list, and are given only where an element's atoms differ by 0.05 e or more.", "A Bader charge is not an oxidation state: in a salt it's usually smaller, and in an alloy it also counts how the atoms share the space.", "Our own script averages the atoms' charges, and gives any maximum of the density on a bond between two like atoms of a non-metal or metalloid to those atoms.", "The values leave out spin–orbit coupling.", "The remaining notes are on the crystal's structure and ground state.", "r²SCAN+rVV10 puts Cu's and Ag's filled d levels too high, so such a compound's gap is typically 0.6 to 1.1 eV too narrow, and can close."], "caution": "The crystal's structure or ground state is in some doubt; see the notes after the results.", "structure": {"cell": {"a": 6.811, "b": 4.259, "c": 15.766}, "sites": [["Cu", "4c", 0.2373, 0.25, 0.1723], ["Sb", "4c", 0.2788, 0.25, 0.9442], ["Te", "4c", 0.1106, 0.25, 0.3253], ["Te", "4c", 0.3765, 0.25, 0.5979]], "relaxed_in": "r²SCAN+rVV10", "starting_structure": "a calculated one from the Alexandria database"}, "values": {"mean_charges_e": {"Cu": 0.2, "Sb": 0.53, "Te": -0.37}, "charges_of_unlike_sites_e": {"Te1": -0.34, "Te2": -0.4}, "mean_basin_volumes_Å3": {"Cu": 16.2, "Sb": 28.1, "Te": 35.0}}, "ground_state": {"method": "r²SCAN+rVV10", "program": "our DFT code", "energy_above_hull_meV_per_atom": 22, "magnetic_order": "none"}, "notes_on_the_results": {"notes": ["The remaining notes are on the crystal's structure and ground state.", "Learned potentials relaxed some other structures of this formula and put them higher, and DFT didn't calculate them, so one may still be lower."]}, "run_times": {"this_property": ["Our DFT code, r²SCAN+rVV10 single point with Bader charges (16 atoms, 84 k-points): 21 s on 16 vCPUs (AMD EPYC)."]}}